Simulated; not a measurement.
{"formula": "BaMg30NiO32", "space_group": "P4/mmm", "property": "effective masses", "method": {"name": "r²SCAN+U without spin–orbit coupling or phonons, as the bare bands' conductivity masses, averaged over each edge's carriers at 300 K", "program": "The DFT code and BoltzTraP2 26.3.1"}, "notes": ["A carrier's mass is the harmonic mean over directions.", "The distance to the next band is the least at one k-point, among the states within 0.1 eV of the edge.", "The moments are held in their order, which a real crystal may have lost at 300 K. Another order, even of nearly the same energy, can halve or double a heavy mass.", "Values are capped at 50 mₑ. A heavier mass is only rough, and the interpolation's noise can make it far too light.", "The calculated cell is nearly 64 copies of a smaller one. That folds the bands, so the next band can be the same one, brought from another wavevector.", "These masses can depend strongly on the U, and with the same U two codes differed by a quarter in one of our tests. Real carriers in such a crystal may hop as small polarons, which are left out.", "The remaining notes are on the crystal's structure and ground state.", "In our tests on oxides of divalent Mn or Ni, the gap in r²SCAN with a U was mostly too narrow, by up to 1.8 eV.", "r²SCAN+U can choose the wrong magnetic order, or give one to a crystal that really has none."], "caution": "Some of these results are doubtful; see the notes after them.", "values": {"electron_mass_mₑ": "over 50", "electron_masses_by_direction_mₑ": {"in the ab plane": "over 50", "along c": "over 50"}, "electron_density_of_states_mass_mₑ": 14, "effective_density_of_conduction_states_at_300_K_per_cm3": 1.3e+21, "distance_to_the_next_conduction_band_of_its_spin_eV": 0.28, "hole_mass_mₑ": 5.7, "hole_masses_by_direction_mₑ": {"in the ab plane": "over 50", "along c": 2.0}, "hole_density_of_states_mass_mₑ": 8.0, "effective_density_of_valence_states_at_300_K_per_cm3": 5.6e+20, "distance_to_the_next_valence_band_of_its_spin_eV": 0.94}, "structure": {"cell": {"a": 8.545, "c": 8.532}, "sites": [["Ba", "1a", 0, 0, 0], ["Mg", "1c", 0.5, 0.5, 0], ["Mg", "1d", 0.5, 0.5, 0.5], ["Mg", "2e", 0, 0.5, 0.5], ["Mg", "2f", 0, 0.5, 0], ["Mg", "4j", 0.2571, 0.2571, 0], ["Mg", "4k", 0.2499, 0.2499, 0.5], ["Mg", "8s", 0.2571, 0, 0.2573], ["Mg", "8t", 0.2507, 0.5, 0.251], ["Ni", "1b", 0, 0, 0.5], ["O", "2g", 0, 0, 0.2776], ["O", "2h", 0.5, 0.5, 0.2516], ["O", "4i", 0, 0.5, 0.2555], ["O", "4l", 0.2785, 0, 0], ["O", "4m", 0.2571, 0, 0.5], ["O", "4n", 0.2556, 0.5, 0], ["O", "4o", 0.2515, 0.5, 0.5], ["O", "8r", 0.2494, 0.2494, 0.2498]], "relaxed_in": "r²SCAN+U (U = 2.4 eV on Ni)", "starting_structure": "a calculated one from the Materials Project"}, "ground_state": {"method": "r²SCAN+U", "program": "dft", "energy_above_hull_meV_per_atom": 83, "magnetic_order": "antiferromagnetic"}, "notes_on_the_results": {"notes": ["Electrons: 270 mₑ in the ab plane and 92000 along c, with a harmonic mean of 410. Their density-of-states mass, with all bands and valleys, is 13.6 mₑ. At the edge's own wavevector, the next band of its spin lies 0.53 eV higher. Among the states within 0.1 eV of the edge, that vertical distance falls to about 0.28 eV.", "Holes: 150 mₑ in the ab plane and 1.97 along c, with a harmonic mean of 5.75. Their density-of-states mass, with all bands and valleys, is 7.96 mₑ. At the edge's own wavevector, the next band of its spin lies 1.03 eV lower. Among the states within 0.1 eV of the edge, that vertical distance falls to about 0.94 eV.", "The remaining notes are on the crystal's structure and ground state.", "The spins lie 8.5 Å or more apart and hardly couple, so they would be paramagnetic at all but the lowest temperatures."], "on_the_method": {"known_error": "We have no test on magnets or on bands as narrow as its electrons' and holes', whose masses depend strongly on the functional and the U, and whose real carriers often hop as small polarons."}}, "run_times": {"this_property": ["r²SCAN+U single point with band energies, 8 runs (128 atoms, 3×3×3 k-mesh, spin-polarised): from 1.8 min (bands at 12 k-points) to 14 min (bands at 104 k-points) on 16 vCPUs, summing to 80 min.", "BoltzTraP2, band interpolation and Boltzmann transport (128 atoms, 6 bands, 66 irreducible k-points): 3 s on 4 vCPUs (AMD EPYC).", "Together these used 21 vCPU-hours."]}}